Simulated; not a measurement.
{"formula": "PtGaTaO6", "space_group": "P4_2nm", "property": "infrared spectrum", "method": {"name": "r²SCAN, from the harmonic vibrations at Γ and the Born charges", "program": "dft", "known_error": "In our tests of r²SCAN on 200 measured infrared and Raman lines of 41 crystals, half of the frequencies were within 1.6% and nine in ten within 7%, soft ones worst, but no intensity was compared with a measurement."}, "notes": ["By symmetry, the optical modes are 3B1 + 9B2, seen in Raman spectra alone; 8A1 + 14E, seen in both Raman and infrared spectra; and 3A2, seen in neither.", "Only a few kinds of bond are examined in naming a mode's motion, so it may also stretch others.", "The lines are at their harmonic, transverse frequencies. Stability away from Γ wasn't calculated. Intensities are areas, averaged over directions and for a mole of the formula as it's written. A relative one has the largest as 100, and is null where symmetry forbids the line. Brackets give the direction of the field that is absorbed. Only the main shares of the kinetic energy are given.", "The values leave out spin–orbit coupling.", "The remaining notes are on the crystal's structure and ground state.", "In our tests on compounds of Rh, Ir, Pd, Pt or Au with oxygen or a halogen, the gap in r²SCAN was typically 30 to 50% narrower than HSE06's, which may itself be too wide."], "caution": "Some of these results are doubtful; see the notes after them.", "structure": {"cell": {"a": 4.619, "c": 9.177}, "sites": [["Pt", "2a", 0, 0, 0], ["Ga", "2a", 0, 0, 0.3332], ["Ta", "2a", 0, 0, 0.6669], ["O", "4c", 0.1928, 0.1928, 0.169], ["O", "4c", 0.1939, 0.1939, 0.5015], ["O", "4c", 0.1982, 0.1982, 0.829]], "relaxed_in": "r²SCAN", "starting_structure": "a calculated one from the Alexandria database"}, "values": {"infrared_active_lines": 22, "strongest_line_cm-1": 559, "its_intensity_km_per_mol": 2836, "total_intensity_km_per_mol": 9628, "highest_polar_longitudinal_frequency_cm-1": 828, "lines": [{"frequency_cm-1": 81, "symmetry": "E (⊥ c)", "relative_intensity": 0, "raman_active": true, "kinetic_energy": "Ta 73%"}, {"frequency_cm-1": 138, "symmetry": "E (⊥ c)", "relative_intensity": 0, "raman_active": true, "kinetic_energy": "Pt 60%, Ga 30%"}, {"frequency_cm-1": 138, "symmetry": "B1", "relative_intensity": null, "raman_active": true, "kinetic_energy": "O 100%"}, {"frequency_cm-1": 152, "symmetry": "B2", "relative_intensity": null, "raman_active": true, "kinetic_energy": "Ta 56%, Pt 22%, Ga 18%"}, {"frequency_cm-1": 178, "symmetry": "E (⊥ c)", "relative_intensity": 20, "raman_active": true, "kinetic_energy": "Ta 54%, Pt 35%"}, {"frequency_cm-1": 183, "symmetry": "B2", "relative_intensity": null, "raman_active": true, "kinetic_energy": "Pt 58%, Ta 30%"}, {"frequency_cm-1": 208, "symmetry": "A1 (∥ c)", "relative_intensity": 14, "raman_active": true, "kinetic_energy": "Ta 57%, Pt 35%"}, {"frequency_cm-1": 213, "symmetry": "E (⊥ c)", "relative_intensity": 3, "raman_active": true, "kinetic_energy": "Ga 75%"}, {"frequency_cm-1": 219, "symmetry": "A2", "relative_intensity": null, "raman_active": false, "kinetic_energy": "O 100%"}, {"frequency_cm-1": 247, "symmetry": "E (⊥ c)", "relative_intensity": 3, "raman_active": true, "kinetic_energy": "Ga 50%, Ta 24%, Pt 18%"}, {"frequency_cm-1": 263, "symmetry": "E (⊥ c)", "relative_intensity": 0, "raman_active": true, "kinetic_energy": "O 86%"}, {"frequency_cm-1": 275, "symmetry": "B2", "relative_intensity": null, "raman_active": true, "kinetic_energy": "Ga 73%"}, {"frequency_cm-1": 282, "symmetry": "A1 (∥ c)", "relative_intensity": 2, "raman_active": true, "kinetic_energy": "Ga 83%"}, {"frequency_cm-1": 284, "symmetry": "A2", "relative_intensity": null, "raman_active": false, "kinetic_energy": "O 100%"}, {"frequency_cm-1": 320, "symmetry": "E (⊥ c)", "relative_intensity": 30, "raman_active": true, "kinetic_energy": "O 88%"}, {"frequency_cm-1": 322, "symmetry": "E (⊥ c)", "relative_intensity": 2, "raman_active": true, "kinetic_energy": "O 89%"}, {"frequency_cm-1": 336, "symmetry": "B1", "relative_intensity": null, "raman_active": true, "kinetic_energy": "O 100%"}, {"frequency_cm-1": 375, "symmetry": "B1", "relative_intensity": null, "raman_active": true, "kinetic_energy": "O 100%"}, {"frequency_cm-1": 389, "symmetry": "A2", "relative_intensity": null, "raman_active": false, "kinetic_energy": "O 100%"}, {"frequency_cm-1": 421, "symmetry": "E (⊥ c)", "relative_intensity": 2, "raman_active": true, "kinetic_energy": "O 92%", "motion": "stretches Ga–O"}, {"frequency_cm-1": 443, "symmetry": "A1 (∥ c)", "relative_intensity": 87, "raman_active": true, "kinetic_energy": "O 81%", "motion": "stretches Ga–O and Ta–O"}, {"frequency_cm-1": 455, "symmetry": "B2", "relative_intensity": null, "raman_active": true, "kinetic_energy": "O 99%", "motion": "stretches Ga–O"}, {"frequency_cm-1": 497, "symmetry": "E (⊥ c)", "relative_intensity": 2, "raman_active": true, "kinetic_energy": "O 97%", "motion": "stretches Ga–O and Ta–O"}, {"frequency_cm-1": 517, "symmetry": "E (⊥ c)", "relative_intensity": 14, "raman_active": true, "kinetic_energy": "O 95%"}, {"frequency_cm-1": 520, "symmetry": "A1 (∥ c)", "relative_intensity": 5, "raman_active": true, "kinetic_energy": "O 95%", "motion": "stretches Ga–O"}, {"frequency_cm-1": 559, "symmetry": "E (⊥ c)", "relative_intensity": 100, "raman_active": true, "kinetic_energy": "O 94%"}, {"frequency_cm-1": 560, "symmetry": "B2", "relative_intensity": null, "raman_active": true, "kinetic_energy": "O 94%", "motion": "stretches Ga–O"}, {"frequency_cm-1": 595, "symmetry": "A1 (∥ c)", "relative_intensity": 3, "raman_active": true, "kinetic_energy": "O 99%"}, {"frequency_cm-1": 630, "symmetry": "E (⊥ c)", "relative_intensity": 13, "raman_active": true, "kinetic_energy": "O 99%"}, {"frequency_cm-1": 657, "symmetry": "B2", "relative_intensity": null, "raman_active": true, "kinetic_energy": "O 91%"}, {"frequency_cm-1": 657, "symmetry": "A1 (∥ c)", "relative_intensity": 9, "raman_active": true, "kinetic_energy": "O 99%", "motion": "stretches Ta–O and Ga–O"}, {"frequency_cm-1": 660, "symmetry": "E (⊥ c)", "relative_intensity": 28, "raman_active": true, "kinetic_energy": "O 97%", "motion": "stretches Ta–O"}, {"frequency_cm-1": 709, "symmetry": "B2", "relative_intensity": null, "raman_active": true, "kinetic_energy": "O 95%", "motion": "stretches Ta–O"}, {"frequency_cm-1": 753, "symmetry": "B2", "relative_intensity": null, "raman_active": true, "kinetic_energy": "O 96%", "motion": "stretches Ta–O"}, {"frequency_cm-1": 753, "symmetry": "A1 (∥ c)", "relative_intensity": 1, "raman_active": true, "kinetic_energy": "O 99%", "motion": "stretches Ta–O"}, {"frequency_cm-1": 824, "symmetry": "A1 (∥ c)", "relative_intensity": 1, "raman_active": true, "kinetic_energy": "O 100%", "motion": "stretches Ta–O"}, {"frequency_cm-1": 832, "symmetry": "B2", "relative_intensity": null, "raman_active": true, "kinetic_energy": "O 99%", "motion": "stretches Ta–O"}]}, "ground_state": {"method": "r²SCAN", "program": "dft", "energy_above_hull_meV_per_atom": 27, "magnetic_order": "none"}, "notes_on_the_results": {"notes": ["The second strongest line, at 443 cm⁻¹, is 87% as strong as the strongest, so a small error could make them change places.", "The Born charges, as means over directions and each element's atoms, are 3.29 for Pt, 3.82 for Ga, 7.31 for Ta and −2.40 for O. A line's dipole needn't follow from the mean Born charges, since their principal values run from 2.11 to 3.93 for Pt and from −4.35 to −1.00 for O."]}, "run_times": {"this_property": ["r²SCAN DFPT Γ-point phonons, permittivity and Born charges with their ground state (18 atoms, 64 k-points, further k-points of its own for the field's response): 73 s on 16 vCPUs (Intel Xeon)."]}}